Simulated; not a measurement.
{"formula": "Sr2GeSe2S2", "space_group": "Ama2", "property": "Pockels effect", "method": {"name": "r²SCAN perturbation theory for χ⁽²⁾, the Raman tensors and the Born charges, and r²SCAN+rVV10 finite displacements for the vibrations at Γ, in a clamped cell at 0 K and at low optical frequency", "program": "The DFT code, with our own scripts for combining those by Veithen, Gonze and Ghosez's formula", "known_error": "In our tests on ten bulk crystals with gaps over 1.5 eV in r²SCAN, a main entry was typically 16% from the measured one and 0.6 to 1.3 times it, but three or four times off against films of AlN and GaN, and other entries were rougher."}, "notes": ["r is in Voigt's notation, with x, y and z along a, b and c. Symmetry gives the entries that aren't listed, and all change sign in the inverted crystal.", "Each largest value is over all polarisations of the light and directions of the field. The field's sense, which isn't given, is the one that makes r positive, and its parts' signs follow that.", "A field E changes the refractive index n by −n³rE/2.", "A direction in square brackets is a lattice vector's.", "The remaining notes are on the crystal's structure and ground state.", "The gap in r²SCAN+rVV10 is typically 20 to 30% too narrow, by our tests."], "values": {"largest_r_pm_per_V": 3.22, "largest_n3r_pm_per_V": 37.8, "largest_n3r_over_the_permittivity_along_the_field_pm_per_V": 3.69, "of_the_largest_r": {"light_polarised": "at θ = 51° from z and φ = 90° from x", "field": "along [011]", "electrons_part_pm_per_V": 3.12, "ions_part_pm_per_V": 0.11, "clamped_permittivity_along_the_field": 10.4, "vibrations_that_give_most": [{"frequency_cm-1": 189, "part_pm_per_V": 0.61, "kinetic_energy": "76% on S and 11% on Se"}, {"frequency_cm-1": 371, "part_pm_per_V": -0.47, "kinetic_energy": "70% on S and 30% on Ge"}]}, "of_the_largest_n3r": {"light_polarised": "at θ = 73° from z and φ = 0° from x", "field": "at θ = 28° from z and φ = 0° from x", "refractive_index": 2.309, "r_pm_per_V": 3.07, "electrons_part_pm_per_V": 2.38, "ions_part_pm_per_V": 0.69, "vibrations_that_give_most": [{"frequency_cm-1": 145, "part_pm_per_V": 0.67, "kinetic_energy": "73% on Se and 11% on Sr"}, {"frequency_cm-1": 129, "part_pm_per_V": -0.58, "kinetic_energy": "60% on Sr, 20% on Se and 11% on Ge"}]}, "of_the_largest_n3r_over_the_permittivity": {"light_polarised": "along a", "field": "along c", "refractive_index": 2.309, "r_pm_per_V": 3.06, "electrons_part_pm_per_V": 2.28, "ions_part_pm_per_V": 0.77, "clamped_permittivity_along_the_field": 10.2, "vibrations_that_give_most": [{"frequency_cm-1": 145, "part_pm_per_V": 0.86, "kinetic_energy": "73% on Se and 11% on Sr"}, {"frequency_cm-1": 129, "part_pm_per_V": -0.72, "kinetic_energy": "60% on Sr, 20% on Se and 11% on Ge"}]}, "r_pm_per_V": {"r13": -3.06, "r42": 2.67, "r51": -2.58, "r23": 2.47, "r33": 1.02}, "electrons_parts_pm_per_V": {"r13": -2.28, "r42": 2.47, "r51": -2.28, "r23": 2.74, "r33": 0.83}, "ions_parts_pm_per_V": {"r13": -0.77, "r42": 0.19, "r51": -0.3, "r23": -0.26, "r33": 0.19}, "refractive_indices_for_light_polarised": {"along a": 2.309, "along b": 2.195, "along c": 2.309}}, "structure": {"cell": {"a": 10.034, "b": 10.278, "c": 7.245}, "sites": [["Sr", "4a", 0, 0, 0], ["Sr", "4b", 0.25, 0.1815, 0.4553], ["Ge", "4b", 0.25, 0.2818, 0.9604], ["Se", "8c", 0.0583, 0.2917, 0.1479], ["S", "4b", 0.25, 0.0867, 0.8275], ["S", "4b", 0.25, 0.4295, 0.7341]], "relaxed_in": "r²SCAN+rVV10", "starting_structure": "a calculated one, made by putting other elements into a structure from the Materials Project or the Crystallography Open Database and relaxing it with the learned potential PET-OMat"}, "ground_state": {"method": "r²SCAN+rVV10", "program": "dft", "energy_above_hull_meV_per_atom": 0, "magnetic_order": "none"}, "notes_on_the_results": {"notes": ["The electrons' response keeps r²SCAN's own gap, which is about 2.6 eV on its k-mesh, though a mesh can miss the band edges. The cell is clamped, as above its acoustic resonances, so the part that a piezoelectric strain adds is left out."]}, "run_times": {"this_property": ["r²SCAN DFPT Raman tensors and χ⁽²⁾ with their ground state (14 atoms, 48 k-points, further k-points of its own for the field's response): 3.3 min on 16 vCPUs (AMD EPYC).", "r²SCAN+rVV10 finite-difference Γ-point phonons with their ground state (14 atoms, 48 k-points): 2.4 min on 16 vCPUs (AMD EPYC).", "r²SCAN DFPT permittivity and Born charges with their ground state (14 atoms, 48 k-points, further k-points of its own for the field's response): 27 s on 16 vCPUs (AMD EPYC).", "Together these used 99 vCPU-minutes."]}}